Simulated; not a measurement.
{"formula": "ScZn12", "space_group": "I4/mmm", "property": "phonon-limited electrical resistivity", "method": {"name": "Harmonic phonons and their coupling to the electrons by linear response in r²SCAN, without spin–orbit coupling, and then the Boltzmann equation, whose result our own script scales to the converged plasma energy", "program": "dft", "known_error": "In our tests it gave 0.35 to 1.6 times the measured resistivities of 37 compounds, and typically 0.85 times."}, "notes": ["The mesh of phonons stands for a supercell 15 Å wide. The electrons' smearing of 0.4 eV, with which the phonons were calculated, can hide a weak charge-density wave. For the sums over the Fermi surface, the phonons and their coupling were interpolated onto a much denser mesh.", "The resistivity that is given without an axis is the inverse of the conductivity's mean over directions, the mean free path is a mean too, and the plasma energy a root mean square.", "In our tests on 20 superconductors, λ in r²SCAN was typically 1.5 times the value inferred from experiment."], "caution": "Some of these results are doubtful; see the notes after them.", "structure": {"cell": {"a": 8.656, "c": 5.095}, "sites": [["Sc", "2a", 0, 0, 0], ["Zn", "8f", 0.25, 0.25, 0.25], ["Zn", "8i", 0.3519, 0, 0], ["Zn", "8j", 0.2858, 0.5, 0]], "relaxed_in": "r²SCAN", "starting_structure": "a measured one from the Crystallography Open Database"}, "values": {"resistivity_300K_microohm_cm": 11, "resistivity_by_axis_300K_microohm_cm": {"a": 13, "c": 7.5}, "resistivity_rise_300K_percent_per_K": 0.35, "resistivity_77K_microohm_cm": 2.0, "resistivity_of_8nm_wire_along_best_of_three_axes_300K_microohm_cm": 16, "current_weighted_mean_free_path_300K_nm": 15, "drude_lifetime_300K_fs": 14, "electronic_thermal_conductivity_by_wiedemann_franz_300K_W_per_m_K": 69, "plasma_energy_eV": 5.8, "plasma_energy_by_axis_eV": {"a": 5.0, "c": 7.0}, "root_mean_square_fermi_speed_1e6_m_per_s": 1.02, "states_of_both_spins_at_fermi_level_per_eV_per_atom": 0.18, "electron_phonon_coupling_lambda": 0.28, "transport_electron_phonon_coupling": 0.3, "phonon_energy_below_which_half_of_the_transport_coupling_lies_meV": 12, "phonon_energy_below_which_half_of_the_resistivity_at_77K_lies_meV": 9.8}, "ground_state": {"method": "r²SCAN", "program": "dft", "energy_above_hull_meV_per_atom": 0, "magnetic_order": "none"}, "notes_on_the_results": {"notes": ["In μΩ cm, the resistivity is 1207 times the transport coupling, λ_tr, over the square of the plasma energy in eV, times 0.97 for how fully 300 K excites the phonons, and times 1.00 for the rest: the current favours the states that scatter least, and the bands change within kT of the Fermi level. The rise with temperature and the value at 77 K are by Ziman's formula, which at 77 K lay 10 to 80% above the full Boltzmann equation in our tests.", "The wire is a square one along c, the best of three directions at right angles, whose walls scatter every electron diffusely. Wires in other directions may differ: in our two tests on cubic metals, they gave up to 7% more in NiAl, and about twice as much in ReO₃.", "The mean free path isn't scaled to the converged plasma energy, and its convergence with the mesh for the Fermi surface wasn't checked. With an eighth of the points on the mesh for the Fermi surface, the resistivity comes out within 1%, and the wire's differs by under 1%. The full mesh's density of states is within 3% of the converged one. The phonons' own mesh wasn't refined. The phonons were calculated directly at none of the wavevectors that would double the primitive cell, so an instability there could be missed."]}, "run_times": {"this_property": ["r²SCAN single point, 2 runs (13 atoms): 7 s (45 k-points) and 24 s (500 k-points) on 4 vCPUs.", "r²SCAN relaxation, 2 runs (13 atoms): 11 s (180 k-points, 6 steps) and 12 s (500 k-points, 5 steps) on 16 vCPUs (Intel Xeon).", "r²SCAN DFPT electron–phonon coupling with its ground state, Boltzmann resistivity and Eliashberg equations (13 atoms, 6×6×6 k-mesh, 3×3×3 q-mesh, 16×16×16 fine k- and q-mesh): 43 min on 60 vCPUs (AMD EPYC).", "Together these used 43 vCPU-hours."]}}